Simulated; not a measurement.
{"series": "Core levels of the products of the adsorption of compounds of B on bare CoSi₂(111), ending in a Si–Co–Si trilayer", "what_changes": "the ligands", "about": "These values are gathered from the members' own records, and the series may have further members that aren't given here. A pair of members is compared in the methods that have both. The methods disagree on it if two put it in opposite orders, each by more than any stated margin, and it's otherwise too close to tell if one is within that margin. Signs are counted likewise. A percentage is null where the mean size is within the margin. Agreement between methods doesn't show that they're right.", "quantities": [{"quantity": "B 1s binding energy from the Fermi level, in eV", "methods_and_checks": ["Plane-wave PAW DFT in VASP 6.6.1, as the difference of total energies with and without a core hole, corrected on a surface for the hole's periodic images. Each functional takes the same structure, which r²SCAN+rVV10 in our DFT code relaxed, mostly from a learned potential's proposal. Each element's binding energies are tied to one measured line, so the functionals' agreement on their size shows little, and it's their changes between members that test them. The runs have a frozen core, and on our test molecules r²SCAN's 2p shifts of Al, Si, P and S were on average 6 to 7% larger than all-electron PySCF's, by up to 0.6 eV, and some metals' were off by as large a share or more. A small shift whose initial- and final-state parts nearly cancel can be off by a larger one. A member with unlike atoms of an element gives the sort that its note names. Unless the quantity names an element, that atom can be of another element from one member to the next, as the one that binds comes first. Outside metals each face has its own zero, its vacuum level, so a change of binding energy between faces includes that of their potentials, and spectra wouldn't show it as it stands. Members can differ in their site and coverage, and their own records have the known errors."], "members": [{"member": "BF3", "note": "1s of B in BF2, bonded to 2 F, and to Co of the surface; its sort is unchecked against measurements", "r²SCAN": 191.36, "RPBE": 191.58, "PBEsol": 191.56}, {"member": "BCl3", "note": "1s of B in BCl2, bonded to 2 Cl, and to Co of the surface; its sort is unchecked against measurements", "r²SCAN": 190.56, "RPBE": 190.84, "PBEsol": 190.84}], "agreement": {"margin": 0.1, "all methods": {"on_each_member's_sign": {"agree": 2, "disagree": 0}, "on_each_pair's_order": {"agree": 1, "disagree": 0}}, "RPBE against r²SCAN": {"on_each_member's_sign": {"agree": 2, "disagree": 0}, "on_each_pair's_order": {"agree": 1, "disagree": 0}, "mean_difference": 0.25, "mean_absolute_difference_as_percent_of_the_mean_size": 0.1, "mean_absolute_difference_in_changes_between_members_as_percent_of_their_mean_size": 7.5}, "PBEsol against r²SCAN": {"on_each_member's_sign": {"agree": 2, "disagree": 0}, "on_each_pair's_order": {"agree": 1, "disagree": 0}, "mean_difference": 0.24, "mean_absolute_difference_as_percent_of_the_mean_size": 0.1, "mean_absolute_difference_in_changes_between_members_as_percent_of_their_mean_size": 10.0}}}, {"quantity": "shift of the named atom's line from the free molecule's, in eV", "methods_and_checks": ["Plane-wave PAW DFT in VASP 6.6.1, as the difference of total energies with and without a core hole, corrected on a surface for the hole's periodic images. Each functional takes the same structure, which r²SCAN+rVV10 in our DFT code relaxed, mostly from a learned potential's proposal. Each element's binding energies are tied to one measured line, so the functionals' agreement on their size shows little, and it's their changes between members that test them. The runs have a frozen core, and on our test molecules r²SCAN's 2p shifts of Al, Si, P and S were on average 6 to 7% larger than all-electron PySCF's, by up to 0.6 eV, and some metals' were off by as large a share or more. A small shift whose initial- and final-state parts nearly cancel can be off by a larger one. A member with unlike atoms of an element gives the sort that its note names. Unless the quantity names an element, that atom can be of another element from one member to the next, as the one that binds comes first. Outside metals each face has its own zero, its vacuum level, so a change of binding energy between faces includes that of their potentials, and spectra wouldn't show it as it stands. Members can differ in their site and coverage, and their own records have the known errors."], "members": [{"member": "BF3", "note": "1s of B in BF2, bonded to 2 F, and to Co of the surface; counted from free BF3's B bonded to 3 F; its sort is unchecked against measurements", "r²SCAN": -6.26, "RPBE": -6.13, "PBEsol": -5.99}, {"member": "BCl3", "note": "1s of B in BCl2, bonded to 2 Cl, and to Co of the surface; counted from free BCl3's B bonded to 3 Cl; its sort is unchecked against measurements", "r²SCAN": -4.13, "RPBE": -4.09, "PBEsol": -3.94}], "agreement": {"margin": 0.1, "all methods": {"on_each_member's_sign": {"agree": 2, "disagree": 0}, "on_each_pair's_order": {"agree": 1, "disagree": 0}}, "RPBE against r²SCAN": {"on_each_member's_sign": {"agree": 2, "disagree": 0}, "on_each_pair's_order": {"agree": 1, "disagree": 0}, "mean_difference": 0.085, "mean_absolute_difference_as_percent_of_the_mean_size": 1.6, "mean_absolute_difference_in_changes_between_members_as_percent_of_their_mean_size": 4.2}, "PBEsol against r²SCAN": {"on_each_member's_sign": {"agree": 2, "disagree": 0}, "on_each_pair's_order": {"agree": 1, "disagree": 0}, "mean_difference": 0.23, "mean_absolute_difference_as_percent_of_the_mean_size": 4.4, "mean_absolute_difference_in_changes_between_members_as_percent_of_their_mean_size": 3.8}}}, {"quantity": "shift from the substrate's own line, of a surface atom that the species has changed, in eV", "methods_and_checks": ["Plane-wave PAW DFT in VASP 6.6.1, as the difference of total energies with and without a core hole, corrected on a surface for the hole's periodic images. Each functional takes the same structure, which r²SCAN+rVV10 in our DFT code relaxed, mostly from a learned potential's proposal. Each element's binding energies are tied to one measured line, so the functionals' agreement on their size shows little, and it's their changes between members that test them. The runs have a frozen core, and on our test molecules r²SCAN's 2p shifts of Al, Si, P and S were on average 6 to 7% larger than all-electron PySCF's, by up to 0.6 eV, and some metals' were off by as large a share or more. A small shift whose initial- and final-state parts nearly cancel can be off by a larger one. A member with unlike atoms of an element gives the sort that its note names. Unless the quantity names an element, that atom can be of another element from one member to the next, as the one that binds comes first. Outside metals each face has its own zero, its vacuum level, so a change of binding energy between faces includes that of their potentials, and spectra wouldn't show it as it stands. Members can differ in their site and coverage, and their own records have the known errors."], "members": [{"member": "BF3", "note": "2p3/2 of surface Co bonded to 7 Si, and to B of the species; its sort is unchecked against measurements", "r²SCAN": 0.05, "RPBE": 0.03, "PBEsol": 0.03}, {"member": "BCl3", "note": "2p3/2 of surface Co bonded to 7 Si, and to B of the species; its sort is unchecked against measurements", "r²SCAN": 0.31, "RPBE": 0.27, "PBEsol": 0.26}], "agreement": {"margin": 0.1, "all methods": {"on_each_member's_sign": {"agree": 1, "disagree": 0, "too_close_to_tell": 1}, "on_each_pair's_order": {"agree": 1, "disagree": 0}}, "RPBE against r²SCAN": {"on_each_member's_sign": {"agree": 1, "disagree": 0, "too_close_to_tell": 1}, "on_each_pair's_order": {"agree": 1, "disagree": 0}, "mean_difference": -0.03, "mean_absolute_difference_as_percent_of_the_mean_size": 16.7, "mean_absolute_difference_in_changes_between_members_as_percent_of_their_mean_size": 7.7}, "PBEsol against r²SCAN": {"on_each_member's_sign": {"agree": 1, "disagree": 0, "too_close_to_tell": 1}, "on_each_pair's_order": {"agree": 1, "disagree": 0}, "mean_difference": -0.035, "mean_absolute_difference_as_percent_of_the_mean_size": 19.4, "mean_absolute_difference_in_changes_between_members_as_percent_of_their_mean_size": 11.5}}}]}